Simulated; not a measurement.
{"formula": "Ba5Te4Se", "space_group": "Immm", "property": "Bader charges", "method": {"name": "r²SCAN+rVV10, with Bader's analysis of the density", "program": "our DFT code", "known_error": "In our tests on over 100 crystals, our DFT code's and VASP's mean charges of an element differed by 0.01 e in the median, and by about 0.3 e at most, in perchlorates, where our DFT code's match a calculation with all the electrons."}, "notes": ["A Bader charge is not an oxidation state: in a salt it's usually smaller, and in an alloy it also counts how the atoms share the space.", "Our own script averages the atoms' charges, and gives any maximum of the density on a bond between two like atoms of a non-metal or metalloid to those atoms.", "The values leave out spin–orbit coupling.", "The remaining notes are on the crystal's structure and ground state.", "The gap in r²SCAN+rVV10 is typically 20 to 30% too narrow, by our tests.", "With spin–orbit coupling a gap in r²SCAN+rVV10 is usually too narrow, so it needn't be nearer the real one than the gap without."], "structure": {"cell": {"a": 4.894, "b": 6.948, "c": 24.544}, "sites": [["Ba", "2a", 0, 0, 0], ["Ba", "4i", 0, 0, 0.2014], ["Ba", "4i", 0, 0, 0.4066], ["Te", "4j", 0.5, 0, 0.0997], ["Te", "4j", 0.5, 0, 0.3032], ["Se", "2d", 0.5, 0, 0.5]], "relaxed_in": "r²SCAN+rVV10", "starting_structure": "a calculated one from the Alexandria database"}, "values": {"mean_charges_e": {"Ba": 1.42, "Te": -1.41, "Se": -1.46}, "mean_basin_volumes_Å3": {"Ba": 29.6, "Te": 55.5, "Se": 47.3}}, "ground_state": {"method": "r²SCAN+rVV10", "program": "our DFT code", "energy_above_hull_meV_per_atom": 12, "magnetic_order": "none"}, "run_times": {"this_property": ["Our DFT code, r²SCAN+rVV10 single point with Bader charges (10 atoms, 96 k-points): 42 s on 4 vCPUs (AMD EPYC)."]}}